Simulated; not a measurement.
{"formula": "AlSiAsSe", "space_group": "P3m1", "property": "Bader charges", "method": {"name": "r²SCAN+rVV10, with Bader's analysis of the density", "program": "our DFT code", "known_error": "In our tests on over 100 crystals, our DFT code's and VASP's mean charges of an element differed by 0.01 e in the median, and by about 0.3 e at most, in perchlorates, where our DFT code's match a calculation with all the electrons."}, "notes": ["A Bader charge is not an oxidation state: in a salt it's usually smaller, and in an alloy it also counts how the atoms share the space.", "Our own script averages the atoms' charges, and gives any maximum of the density on a bond between two like atoms of a non-metal or metalloid to those atoms.", "The remaining notes are on the crystal's structure and ground state.", "The gap in r²SCAN+rVV10 is typically 20 to 30% too narrow, by our tests."], "structure": {"cell": {"a": 3.718, "c": 8.024}, "sites": [["Al", "1a", 0, 0, 0], ["Si", "1a", 0, 0, 0.3026], ["As", "1b", "1/3", "2/3", 0.4363], ["Se", "1c", "2/3", "1/3", 0.8591]], "relaxed_in": "r²SCAN+rVV10", "starting_structure": "a calculated one from the Alexandria database"}, "values": {"mean_charges_e": {"Al": 2.1, "Si": 0.24, "As": -0.84, "Se": -1.5}, "mean_basin_volumes_Å3": {"Al": 7.2, "Si": 20.9, "As": 31.4, "Se": 36.6}}, "ground_state": {"method": "r²SCAN+rVV10", "program": "our DFT code", "energy_above_hull_meV_per_atom": 90, "magnetic_order": "none"}, "run_times": {"this_property": ["Our DFT code, r²SCAN+rVV10 single point with Bader charges (4 atoms, 500 k-points): 13 s on 4 vCPUs (AMD EPYC)."]}}